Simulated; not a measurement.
{"formula": "Zr6Ti4Al3Sb3", "space_group": "P-62m", "property": "orbital make-up of the electronic states", "method": {"name": "r²SCAN, with Löwdin's projections of the states", "program": "our DFT code", "known_error": "In our tests on 61 crystals, our DFT code and VASP agreed within 0.05 eV on a centre and 1 point on a share nine times in ten, but another choice of orbitals often changes a share by 10 to 60% of itself, and typically moves a centre by 0.1 eV, or by 0.3 for an early metal's d and 0.7 for a metal's p."}, "notes": ["Our DFT code projects the states on free atoms' orbitals, made orthogonal by Löwdin's method, and our own script averages over energy, so counts and shares are approximate.", "A shell's centre is the mean energy of the middle 80% of its filled states, over all its element's atoms, and its marks are the means around their 10% and 90% points. Its count includes its share of the bonds, so a formally empty shell has one too.", "Energies are from the Fermi level, and states are counted down to −17 eV. A shell may have gaps between its marks, so its centre is a mean and needn't be a level. Weight in a distant band can pull a mark far out, and the centre too.", "Densities of states are of both spins, and are converged to about 5%, except beside narrow peaks and in dips. Those at the Fermi level are averaged over about 0.1 eV, so beside a steep edge they take in its tail.", "The rest of the states lies in shells that aren't named, such as most elements' outer s, or in no orbital, as between the atoms. Most metals' empty p shells aren't projected on, so their neighbours' counts and shares take in part of that weight.", "These states are calculated without spin–orbit coupling, which would split Sb 5p."], "caution": "The crystal's structure or ground state is in some doubt; see the notes after the results.", "structure": {"cell": {"a": 8.17, "c": 5.502}, "sites": [["Zr", "3f", 0.2474, 0, 0], ["Zr", "3g", 0.7607, 0, 0.5], ["Ti", "4h", "1/3", "2/3", 0.238], ["Al", "3f", 0.6035, 0, 0], ["Sb", "3g", 0.4063, 0, 0.5]], "relaxed_in": "r²SCAN", "starting_structure": "a calculated one, made by putting other elements into a structure from the Materials Project or the Crystallography Open Database and relaxing it with the learned potential PET-OMat"}, "values": {"filled_shells": {"Zr 4d": {"electrons_per_atom": 3.2, "centre_eV": -1.74, "lower_mark_eV": -4.7, "upper_mark_eV": -0.5}, "Ti 3d": {"electrons_per_atom": 3.0, "centre_eV": -1.41, "lower_mark_eV": -4.1, "upper_mark_eV": -0.3}, "Al 3p": {"electrons_per_atom": 2.5, "centre_eV": -2.13, "lower_mark_eV": -5.6, "upper_mark_eV": -0.8}, "Sb 5s": {"electrons_per_atom": 1.4, "centre_eV": -10.56, "lower_mark_eV": -11.1, "upper_mark_eV": -7.5}, "Sb 5p": {"electrons_per_atom": 3.6, "centre_eV": -3.89, "lower_mark_eV": -5.8, "upper_mark_eV": -1.9}}, "states_at_the_fermi_level_per_eV_per_atom": 0.52, "mean_states_per_eV_per_atom_in_ranges_from_the_fermi_level": {"−1.5 to 0 eV": 0.96, "−0.3 to 0 eV": 0.49, "0 to 0.3 eV": 0.66, "0 to 1.5 eV": 0.76}, "shares_at_the_fermi_level_percent": {"Ti 3d": 47, "Zr 4d": 42, "Al 3p": 3, "Sb 5p": 2, "the rest": 6}, "states_at_the_fermi_level_per_eV_per_atom_of_its_element": {"Zr 4d": 0.59, "Ti 3d": 0.97, "Al 3p": 0.085, "Sb 5s": 0.004, "Sb 5p": 0.057}}, "ground_state": {"method": "r²SCAN", "program": "our DFT code", "energy_above_hull_meV_per_atom": 0, "magnetic_order": "antiferromagnetic"}, "notes_on_the_results": {"notes": ["Within 1.5 eV of the Fermi level the density of states, per eV and atom and averaged over about 0.1 eV, is highest (1.46) at −1.15 eV. It stays above half of that from −1.78 to −0.58 eV, which reaches beyond those 1.5 eV. Within 1.5 eV of the Fermi level it is lowest (0.43) at −0.45 eV.", "The remaining notes are on the crystal's structure and ground state.", "Only some starts reach its moments, and DFT often gives such a metal moments that the real one lacks, so this one's may not be real."]}, "run_times": {"this_property": ["Our DFT code, r²SCAN single point with density of states (32 atoms, 100 k-points, 600-point k-mesh for the density of states, spin-polarised): 4.5 min on 16 vCPUs (AMD EPYC)."]}}